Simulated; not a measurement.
{"formula": "SrMg2AuSi", "space_group": "I4mm", "property": "orbital make-up of the electronic states", "method": {"name": "r²SCAN, with Löwdin's projections of the states", "program": "our DFT code", "known_error": "In our tests on 61 crystals, our DFT code and VASP agreed within 0.05 eV on a centre and 1 point on a share nine times in ten, but another choice of orbitals often changes a share by 10 to 60% of itself, and typically moves a centre by 0.1 eV, or by 0.3 for an early metal's d and 0.7 for a metal's p."}, "notes": ["Our DFT code projects the states on free atoms' orbitals, made orthogonal by Löwdin's method, and our own script averages over energy, so counts and shares are approximate.", "A shell's centre is the mean energy of the middle 80% of its filled states, over all its element's atoms, and its marks are the means around their 10% and 90% points. Its count includes its share of the bonds, so a formally empty shell has one too.", "Energies are from the Fermi level, and states are counted down to −12 eV, or −17 for Si 3p. A shell may have gaps between its marks, so its centre is a mean and needn't be a level. Weight in a distant band can pull a mark far out, and the centre too.", "Densities of states are of both spins, and are converged to about 5%, except beside narrow peaks and in dips. Those at the Fermi level are averaged over about 0.1 eV, so beside a steep edge they take in its tail.", "The empty d shell of Sr is projected on for the shares, and not for the counts.", "The d shell of Sr is wide enough to take in part of the neighbours' states, so its weight at the Fermi level can be too high.", "These states are calculated without spin–orbit coupling, which would split Au 5d."], "caution": "Some of these results are doubtful; see the notes after them.", "values": {"filled_shells": {"Au 5d": {"electrons_per_atom": 9.8, "centre_eV": -4.95, "lower_mark_eV": -5.4, "upper_mark_eV": -4.4}, "Si 3p": {"electrons_per_atom": 4.2, "centre_eV": -1.98, "lower_mark_eV": -4.8, "upper_mark_eV": -0.6}}, "states_at_the_fermi_level_per_eV_per_atom": 0.37, "mean_states_per_eV_per_atom_in_ranges_from_the_fermi_level": {"−1.5 to 0 eV": 0.47, "−0.3 to 0 eV": 0.37, "0 to 0.3 eV": 0.36, "0 to 1.5 eV": 0.3}, "shares_at_the_fermi_level_percent": {"Sr 4d": 30, "Si 3p": 23, "Au 5d": 3, "the rest": 45}, "states_at_the_fermi_level_per_eV_per_atom_of_its_element": {"Sr 4d": 0.55, "Au 5d": 0.052, "Si 3p": 0.42}}, "structure": {"cell": {"a": 4.446, "c": 11.611}, "sites": [["Sr", "2a", 0, 0, 0], ["Mg", "4b", 0, 0.5, 0.2401], ["Au", "2a", 0, 0, 0.385], ["Si", "2a", 0, 0, 0.6012]], "relaxed_in": "r²SCAN", "starting_structure": "a calculated one from the Open Quantum Materials Database"}, "ground_state": {"method": "r²SCAN", "program": "our DFT code", "energy_above_hull_meV_per_atom": 7, "magnetic_order": "none"}, "notes_on_the_results": {"notes": ["Within 1.5 eV of the Fermi level the density of states, per eV and atom and averaged over about 0.1 eV, is highest (0.62) at −1.45 eV. It stays above half of that from −1.78 to +0.47 eV, which reaches beyond those 1.5 eV. Within 1.5 eV of the Fermi level it is lowest (0.23) at +1.05 eV.", "The rest of the states lies in shells that aren't named, such as most elements' outer s, or in no orbital, as between the atoms. At the Fermi level it is so large that the named shells are a poor description. Most metals' empty p shells aren't projected on, so their neighbours' counts and shares take in part of that weight."]}, "run_times": {"this_property": ["Our DFT code, r²SCAN single point with density of states, 2 runs (5 atoms, 9×9×9 k-mesh, 16×16×16 k-mesh for the density of states): 64 to 66 s each on 4 vCPUs (AMD EPYC).", "Of these, the runs added for the analysis of the shells (methods run: r²SCAN) used 4.4 vCPU-minutes.", "Of these, the runs added for the analysis of the Fermi level (methods run: r²SCAN) used 4.3 vCPU-minutes.", "A calculation may also rest on runs that weren't added for it."]}}